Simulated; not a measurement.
{"material": "amorphous Pr₀.₇Ba₀.₃O₀.₈₂N₀.₃₅ on GaN", "family": "amorphous insulators on GaN and silicon carbide", "design": {"channel": "GaN", "host": "Pr", "guest": "Ba", "share": 0.3, "nitrogen": 0.3}, "what": "one cell of amorphous Pr₀.₇Ba₀.₃O₀.₈₂N₀.₃₅", "formula": "Ba12Pr28N14O33", "method": "Quenched from the melt with the learned potential PET-MAD, which also gave the vibrations, and relaxed with its cell in r²SCAN (our DFT code). The gap with vibrations is from one snapshot, so its difference from the gap at rest is noisy. A gap is at Γ. It passes over one filled level for every 20 anions, and up to as many empty ones that are spread over fewer than ten atoms. The optical permittivity is from r²SCAN in VASP.", "check_against_measurements": {"summary": "Barriers for holes were compared with 18 photoemission values from three groups, mostly of simple oxides on GaN. A change of insulator within one group's values was 0.63 eV off, against 1.03 eV for predicting no change, but among the metal oxides alone it was hardly better than predicting no change. Barriers for electrons failed the same check (1.6 eV off, no better than no change), and oxynitrides, the interface's own dipole and the other properties are unchecked.", "properties": {"barrier for holes": {"bar": "missed, with an error in a change of 0.63 eV, where 0.5 was allowed and predicting no change gives 1.03", "least_change_taken_as_resolved": "0.65 eV"}}, "failed": {"barrier for electrons": "an error in a change of 1.63 eV, against a bar of 0.50 and 1.60 for predicting no change"}}, "known_limit": "Against 12 measured cases on GaN and SiC, ten of this method's conduction edges were within about 0.8 eV, as often high as low. MgO's was about 3 eV too low, and that of an oxide of Al and Ti 1.5 eV too high. So a change in the barrier for electrons between insulators was no better than predicting none. Where our DFT code holds a lanthanide's 4f shell in the core, it uses pslibrary's PAW files with an added f projector. That projector was set by agreement with VASP, so a repeat in VASP isn't wholly independent.", "caveats": ["The learned potential treated Pr as La. DFT has Pr with its 4f shell in the core, so the edges leave out any 4f levels.", "By our own rule, a cell is partly crystallised if its cations' strongest Bragg peak is over half a perfect crystal's. Glassy ones have 0.15 to 0.4 of it, and some lie between.", "The hybrid's gaps of these glasses can miss those of real films by about 2 eV either way. Silica's is 9.9 eV against a measured 8.9 (Afanas'ev and Stesmans, 2000), and MgO's barriers on GaN are 2.3 eV for holes and 0.1 for electrons, against a measured 1.2 and 2.8 (Supardan and colleagues, 2019)."], "quench_ps": 13.8, "partly_crystallised": false, "density_g_cm3": 5.811, "optical_permittivity_zz": 5.05, "gap_ev": {"r2scan": 1.702, "hse06": 2.31, "dielectric_dependent_pbe0": 2.685, "dielectric_dependent_pbe0_with_vibrations": 2.465}, "cations": {"Ba": {"anions_around": 4.583, "median_bond_angstrom": 2.705}, "Pr": {"anions_around": 5.679, "median_bond_angstrom": 2.455}}, "largest_force_left_ev_angstrom": 0.027, "structure_from_learned_potential": {"lattice_angstrom": [[12.219, 0.0, 0.0], [0.0, 12.219, 0.0], [0.0, 0.0, 12.219]], "sites_fractional": [["N", 0.7998, 0.9051, 0.5436], ["Pr", 0.7985, 0.5522, 0.3134], ["Pr", 0.7905, 0.0481, 0.4127], ["N", 0.7867, 0.6628, 0.4626], ["Ba", 0.7744, 0.2211, 0.0832], ["N", 0.9833, 0.6777, 0.2626], ["Pr", 0.4411, 0.3594, 0.798], ["O", 0.5722, 0.5245, 0.8706], ["N", 0.0508, 0.1618, 0.7661], ["Ba", 0.3481, 0.2086, 0.4433], ["Pr", 0.1741, 0.7646, 0.6867], ["Pr", 0.1027, 0.0328, 0.4228], ["Pr", 0.9917, 0.9982, 0.6759], ["O", 0.5751, 0.1292, 0.3923], ["Ba", 0.2927, 0.3711, 0.1986], ["O", 0.8403, 0.7689, 0.0205], ["Pr", 0.6558, 0.8022, 0.4544], ["N", 0.2257, 0.1372, 0.9857], ["N", 0.2764, 0.6614, 0.3232], ["N", 0.4381, 0.1706, 0.8256], ["O", 0.3885, 0.1564, 0.2291], ["O", 0.4603, 0.4922, 0.6499], ["N", 0.8776, 0.9618, 0.823], ["O", 0.6086, 0.7309, 0.6215], ["N", 0.0979, 0.6059, 0.5516], ["Ba", 0.003, 0.2808, 0.2135], ["Pr", 0.5997, 0.2909, 0.3027], ["Pr", 0.2556, 0.1208, 0.7648], ["Pr", 0.2567, 0.509, 0.6345], ["O", 0.6831, 0.4178, 0.4224], ["O", 0.2265, 0.9249, 0.3031], ["O", 0.4784, 0.834, 0.3556], ["Ba", 0.454, 0.6892, 0.2001], ["N", 0.9443, 0.4324, 0.3467], ["O", 0.1446, 0.9232, 0.8], ["O", 0.9508, 0.2588, 0.988], ["Pr", 0.8502, 0.3211, 0.4674], ["Pr", 0.8898, 0.8864, 0.1768], ["Pr", 0.1161, 0.5425, 0.3753], ["O", 0.5791, 0.2765, 0.1019], ["Pr", 0.9691, 0.56, 0.6934], ["Ba", 0.4439, 0.5382, 0.4381], ["O", 0.8451, 0.0356, 0.0715], ["N", 0.07, 0.9215, 0.0762], ["O", 0.1572, 0.1786, 0.3015], ["O", 0.7493, 0.5218, 0.1059], ["O", 0.7821, 0.226, 0.2929], ["O", 0.4854, 0.456, 0.2441], ["Ba", 0.1385, 0.3376, 0.9159], ["Pr", 0.5183, 0.9987, 0.2607], ["O", 0.3401, 0.6916, 0.5948], ["Ba", 0.8514, 0.2411, 0.7866], ["O", 0.2691, 0.416, 0.455], ["Pr", 0.5438, 0.4524, 0.0564], ["Ba", 0.6824, 0.9465, 0.9643], ["O", 0.9479, 0.9425, 0.3514], ["O", 0.808, 0.6277, 0.78], ["Pr", 0.964, 0.5652, 0.1096], ["O", 0.0775, 0.6677, 0.0085], ["Pr", 0.2494, 0.5898, 0.9579], ["O", 0.7043, 0.9283, 0.2849], ["Pr", 0.3046, 0.8047, 0.4387], ["O", 0.1254, 0.8731, 0.5325], ["Ba", 0.0917, 0.2859, 0.5922], ["O", 0.9748, 0.7704, 0.6974], ["Pr", 0.9508, 0.7729, 0.4701], ["N", 0.879, 0.3884, 0.647], ["Pr", 0.4853, 0.6721, 0.7491], ["N", 0.3702, 0.4069, 0.9861], ["Pr", 0.9956, 0.8146, 0.9114], ["O", 0.4946, 0.9906, 0.07], ["O", 0.9464, 0.1413, 0.5043], ["O", 0.2184, 0.1138, 0.5609], ["O", 0.1367, 0.5345, 0.788], ["Pr", 0.7218, 0.635, 0.9413], ["Pr", 0.1594, 0.769, 0.1825], ["Pr", 0.0146, 0.076, 0.9538], ["Ba", 0.6909, 0.5236, 0.618], ["N", 0.3119, 0.7272, 0.0689], ["Ba", 0.3325, 0.8877, 0.9412], ["O", 0.6197, 0.7778, 0.8615], ["O", 0.1117, 0.446, 0.1233], ["O", 0.2658, 0.3248, 0.7222], ["Pr", 0.4269, 0.1727, 0.0141], ["Pr", 0.221, 0.0609, 0.1646], ["O", 0.3134, 0.7132, 0.8238], ["Pr", 0.7747, 0.8145, 0.7146]]}, "structure_after_r2scan": {"lattice_angstrom": [[11.923, -0.004, -0.469], [-0.004, 12.257, 0.098], [-0.469, 0.098, 12.372]], "sites_fractional": [["N", 0.8072, 0.9036, 0.5416], ["Pr", 0.7885, 0.5413, 0.3199], ["Pr", 0.796, 0.0393, 0.4008], ["N", 0.7917, 0.6508, 0.4685], ["Ba", 0.7646, 0.2174, 0.0709], ["N", 0.9828, 0.6782, 0.2661], ["Pr", 0.432, 0.3679, 0.8099], ["O", 0.5631, 0.5323, 0.8821], ["N", 0.0458, 0.1643, 0.7659], ["Ba", 0.3472, 0.2085, 0.4477], ["Pr", 0.1774, 0.7654, 0.6915], ["Pr", 0.1072, 0.0275, 0.4255], ["Pr", 0.9889, 0.9938, 0.676], ["O", 0.6003, 0.1111, 0.3916], ["Ba", 0.2874, 0.3712, 0.1861], ["O", 0.86, 0.754, 0.023], ["Pr", 0.6644, 0.797, 0.4537], ["N", 0.2204, 0.146, 0.9967], ["N", 0.2845, 0.6557, 0.3283], ["N", 0.444, 0.1775, 0.8369], ["O", 0.4025, 0.1608, 0.2368], ["O", 0.4591, 0.4905, 0.6564], ["N", 0.8761, 0.9573, 0.8198], ["O", 0.6071, 0.7283, 0.6149], ["N", 0.0902, 0.6119, 0.539], ["Ba", 0.9928, 0.2795, 0.2242], ["Pr", 0.5914, 0.2755, 0.2939], ["Pr", 0.2506, 0.1219, 0.7663], ["Pr", 0.2532, 0.5123, 0.6267], ["O", 0.6718, 0.406, 0.4205], ["O", 0.2247, 0.92, 0.3071], ["O", 0.478, 0.8373, 0.3641], ["Ba", 0.4678, 0.6899, 0.2169], ["N", 0.9346, 0.4215, 0.3622], ["O", 0.1572, 0.9313, 0.7943], ["O", 0.942, 0.2601, 0.9822], ["Pr", 0.8384, 0.3107, 0.4692], ["Pr", 0.8883, 0.8854, 0.1673], ["Pr", 0.1107, 0.535, 0.3668], ["O", 0.5747, 0.2882, 0.1015], ["Pr", 0.9675, 0.5658, 0.6785], ["Ba", 0.4422, 0.5244, 0.4375], ["O", 0.8342, 0.0332, 0.0595], ["N", 0.072, 0.9214, 0.0744], ["O", 0.1622, 0.1712, 0.3049], ["O", 0.7398, 0.5403, 0.1093], ["O", 0.7761, 0.2218, 0.279], ["O", 0.4833, 0.4587, 0.2443], ["Ba", 0.1283, 0.3423, 0.9058], ["Pr", 0.524, 0.9903, 0.2619], ["O", 0.3353, 0.6897, 0.6038], ["Ba", 0.8454, 0.2429, 0.7769], ["O", 0.2626, 0.4107, 0.4582], ["Pr", 0.5405, 0.4641, 0.0661], ["Ba", 0.6703, 0.9697, 0.9287], ["O", 0.9527, 0.9387, 0.3413], ["O", 0.8086, 0.6197, 0.779], ["Pr", 0.953, 0.5795, 0.1114], ["O", 0.0882, 0.6599, 0.0132], ["Pr", 0.2598, 0.603, 0.9515], ["O", 0.7047, 0.9106, 0.2789], ["Pr", 0.3081, 0.7977, 0.442], ["O", 0.1307, 0.8704, 0.5333], ["Ba", 0.0879, 0.2859, 0.5861], ["O", 0.9796, 0.7691, 0.7062], ["Pr", 0.961, 0.7658, 0.4573], ["N", 0.883, 0.3867, 0.6438], ["Pr", 0.4871, 0.6726, 0.7431], ["N", 0.3554, 0.4204, 0.9848], ["Pr", 0.0038, 0.8129, 0.9168], ["O", 0.4982, 0.0014, 0.0713], ["O", 0.9514, 0.1341, 0.496], ["O", 0.225, 0.1163, 0.5692], ["O", 0.145, 0.5612, 0.7761], ["Pr", 0.7217, 0.6407, 0.9332], ["Pr", 0.17, 0.7641, 0.1818], ["Pr", 0.0103, 0.0807, 0.9515], ["Ba", 0.6886, 0.5179, 0.6159], ["N", 0.3264, 0.735, 0.078], ["Ba", 0.3386, 0.8945, 0.9484], ["O", 0.6263, 0.7864, 0.8514], ["O", 0.0938, 0.4513, 0.1695], ["O", 0.2543, 0.3315, 0.7295], ["Pr", 0.4233, 0.1762, 0.0216], ["Pr", 0.2222, 0.0601, 0.1732], ["O", 0.3289, 0.728, 0.8292], ["Pr", 0.7809, 0.8086, 0.7102]]}, "run_times": ["r²SCAN and HSE06 on the channel's crystal in our DFT code (4 atoms): 11 s on 16 vCPUs (Intel Xeon).", "melt, quench and vibrations of the glass with PET-MAD, 6 runs (87 atoms): 2,075 to 2,627 s each on 4 vCPUs (AMD EPYC).", "r²SCAN relaxation of the glass in our DFT code, 6 runs (87 atoms): 172 to 889 s each on 16 vCPUs (AMD EPYC).", "levels of the glass in our DFT code, once with HSE06 and twice with dielectric-dependent PBE0, 6 runs (87 atoms): 322 to 869 s each on 16 vCPUs (AMD EPYC, Intel Xeon).", "melt and quench of the insulator on the channel with PET-MAD, 10 runs (278 atoms): 1,157 to 2,460 s each on 16 vCPUs (AMD EPYC).", "r²SCAN relaxation of the stack in our DFT code, 10 runs (368 atoms): 766 to 3,175 s each on 16 vCPUs (AMD EPYC, Intel Xeon)."]}